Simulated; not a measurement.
{"formula": "Rb2MnCl4", "space_group": "I4/mmm", "property": "Bader charges", "method": {"name": "r²SCAN+U+rVV10 (U = 1.7 eV on Mn), with Bader's analysis of the density", "program": "our DFT code", "known_error": "In our tests on over 100 crystals, our DFT code's and VASP's mean charges of an element differed by 0.01 e in the median, and by about 0.3 e at most, in perchlorates, where our DFT code's match a calculation with all the electrons."}, "notes": ["A Bader charge is not an oxidation state: in a salt it's usually smaller, and in an alloy it also counts how the atoms share the space.", "Our own script averages the atoms' charges, and gives any maximum of the density on a bond between two like atoms of a non-metal or metalloid to those atoms.", "The remaining notes are on the crystal's structure and ground state.", "In our tests on five chlorides and bromides, the gap in r²SCAN with a U was up to 1.5 eV too narrow.", "r²SCAN+U+rVV10 can choose the wrong magnetic order, or give one to a crystal that really has none."], "caution": "The crystal's structure or ground state is in some doubt; see the notes after the results.", "values": {"mean_charges_e": {"Rb": 0.87, "Mn": 1.46, "Cl": -0.8}, "mean_basin_volumes_Å3": {"Rb": 28.3, "Mn": 10.9, "Cl": 32.4}}, "structure": {"cell": {"a": 5.015, "c": 16.096}, "sites": [["Rb", "4e", 0, 0, 0.3582], ["Mn", "2a", 0, 0, 0], ["Cl", "4c", 0, 0.5, 0], ["Cl", "4e", 0, 0, 0.1576]], "relaxed_in": "r²SCAN+U+rVV10 (U = 1.7 eV on Mn)", "starting_structure": "a measured one from the Crystallography Open Database"}, "ground_state": {"method": "r²SCAN+U+rVV10", "program": "our DFT code", "energy_above_hull_meV_per_atom": 0, "magnetic_order": "antiferromagnetic"}, "notes_on_the_results": {"notes": ["The basins leave out 3% of the cell, where the density is under 0.001 electrons per bohr³.", "The remaining notes are on the crystal's structure and ground state.", "Only estimates put some other structures of this formula higher, so one may still be lower. They rest on stored DFT results in our DFT code's r²SCAN+U, shifted by a fit to the scale of our DFT code's r²SCAN+U+rVV10. Only the shift depends on structures that a learned potential relaxed."]}, "run_times": {"this_property": ["Our DFT code, r²SCAN+U+rVV10 single point with Bader charges (14 atoms, 120 k-points, spin-polarised): 19 s on 16 vCPUs (AMD EPYC)."]}}